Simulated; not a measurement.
{"formula": "LaSbS3", "space_group": "P2_1/c", "property": "orbital make-up of the electronic states", "method": {"name": "r²SCAN+rVV10, with Löwdin's projections of the states", "program": "our DFT code", "known_error": "In our tests on 61 crystals, our DFT code and VASP agreed within 0.05 eV on a centre and 1 point on a share nine times in ten, but another choice of orbitals often changes a share by 10 to 60% of itself, and typically moves a centre by 0.1 eV, or by 0.3 for an early metal's d and 0.7 for a metal's p."}, "notes": ["Our DFT code projects the states on free atoms' orbitals, made orthogonal by Löwdin's method, and our own script averages over energy, so counts and shares are approximate.", "A shell's centre is the mean energy of the middle 80% of its filled states, over all its element's atoms, and its marks are the means around their 10% and 90% points. Its count includes its share of the bonds, so a formally empty shell has one too.", "Energies are from the valence-band top, and states are counted down to −12 eV, or −17 for La 5d, Sb 5s, Sb 5p and S 3p. A shell may have gaps between its marks, so its centre is a mean and needn't be a level. Weight in a distant band can pull a mark far out, and the centre too.", "The shares of the highest filled and the lowest empty state are means over any states that are degenerate with them. Those within 0.3 eV can differ, since a flatter band nearby can outweigh that state.", "The rest of the states lies in shells that aren't named, such as most elements' outer s, or in no orbital, as between the atoms. Most metals' empty p shells aren't projected on, so their neighbours' counts and shares take in part of that weight.", "The d shell of La is wide enough to take in part of the neighbours' states, so its weight in the filled states can be too high.", "The f shell of La is empty in the free atom, so its count is mixed in from other states, and its weight in the filled states depends much on the projection.", "r²SCAN puts the empty f levels of La too low, so their share of the lowest empty states can be too high.", "These states are calculated without spin–orbit coupling, which would split Sb 5p.", "The remaining notes are on the crystal's structure and ground state.", "The gap in r²SCAN+rVV10 is typically 20 to 30% too narrow, by our tests."], "caution": "The crystal's structure or ground state is in some doubt; see the notes after the results.", "structure": {"cell": {"a": 7.323, "b": 7.529, "c": 10.049, "beta": 111.98}, "sites": [["La", "4e", 0.0399, 0.2451, 0.1615], ["Sb", "4e", 0.4113, 0.6477, 0.6923], ["S", "4e", 0.1548, 0.6217, 0.1378], ["S", "4e", 0.2388, 0.052, 0.9913], ["S", "4e", 0.285, 0.5125, 0.858]], "relaxed_in": "r²SCAN+rVV10", "starting_structure": "a calculated one from the Alexandria database"}, "values": {"filled_shells": {"La 5d": {"electrons_per_atom": 1.7, "centre_eV": null, "lower_mark_eV": null, "upper_mark_eV": -1.3}, "La 4f": {"electrons_per_atom": 0.2, "centre_eV": -1.7, "lower_mark_eV": -3.5, "upper_mark_eV": -0.7}, "Sb 5s": {"electrons_per_atom": 1.7, "centre_eV": -8.85, "lower_mark_eV": -13.6, "upper_mark_eV": -2.3}, "Sb 5p": {"electrons_per_atom": 2.5, "centre_eV": null, "lower_mark_eV": null, "upper_mark_eV": -1.6}, "S 3p": {"electrons_per_atom": 4.7, "centre_eV": -2.46, "lower_mark_eV": -5.1, "upper_mark_eV": -0.9}}, "shares_within_0.3_eV_of_the_valence_band_top_percent": {"S 3p": 74, "Sb 5p": 11, "Sb 5s": 9, "La 5d": 2, "La 4f": 2, "the rest": 3}, "shares_within_0.3_eV_of_the_conduction_band_bottom_percent": {"Sb 5p": 32, "La 5d": 31, "S 3p": 14, "La 4f": 8, "Sb 5s": 3, "the rest": 12}, "shares_of_the_highest_filled_state_percent": {"S 3p": 73, "Sb 5p": 11, "Sb 5s": 10, "La 5d": 2, "La 4f": 1, "the rest": 2}, "shares_of_the_lowest_empty_state_percent": {"La 5d": 36, "Sb 5p": 31, "S 3p": 10, "La 4f": 6, "Sb 5s": 5, "the rest": 11}}, "ground_state": {"method": "r²SCAN+rVV10", "program": "our DFT code", "energy_above_hull_meV_per_atom": 36, "magnetic_order": "none"}, "notes_on_the_results": {"notes": ["Part of La 5d lies far down, among the s bands, which pull its lower mark down to −12.4 eV, and can pull its centre too, which comes out at −3.93 eV, so neither is given as a value.", "Part of Sb 5p lies far down, among the s bands, which pull its lower mark down to −12.2 eV, and can pull its centre too, which comes out at −4.52 eV, so neither is given as a value.", "The remaining notes are on the crystal's structure and ground state.", "The crystal's relaxation moved far from the starting structure."]}, "run_times": {"this_property": ["Our DFT code, r²SCAN+rVV10 single point with density of states (20 atoms, 48 k-points, 384-point k-mesh for the density of states): 55 s on 16 vCPUs (AMD EPYC)."]}}